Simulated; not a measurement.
{"material": "amorphous Al₆₄B₂₃Si₁₃ oxide", "family": "silicate glasses and oxynitrides", "design": {"base": "Al", "second": "B", "second_percent": 23, "third": "Si", "third_percent": 13, "fourth": null, "fourth_percent": 0, "nitrogen": 0}, "nominal_atomic_percent": {"Al": 24.95, "B": 8.97, "O": 61.01, "Si": 5.07}, "method": "One cell of this glass, which learned potentials quenched from the melt and DFT then relaxed. One cell's values scatter about the glass's. Springs kept the hot anions from pairing. So fast a quench leaves more disorder than a real glass has, and the composition may really crystallise or unmix. VASP then calculated the cells in r²SCAN+rVV10 at one k-point, without spin. A cell counts as relaxed if no force is over 0.15 eV/Å. A learned potential proposes how the ions follow a strain or a field, and directions in which it slides are pinned. That can leave one cell's modulus a fifth too high. The moduli are Voigt's averages, an upper bound. Neighbours are counted within 1.32 times the cation's usual distance to its three nearest anions, and their means are over the cations. The mean bond length averages each kind of bond's median. The formation energy is from the elements' crystals and molecules, whose runs had their own cutoff and k-meshes, with no correction. The electrons' responses are plain r²SCAN's. The spectrum is of independent electrons on a finer mesh, with the empty bands raised by HSE06's shift. Tauc's line is fitted where α is 30,000 to 200,000 per cm, and no gap is given where it ends well below the cells' lowest transitions. The index is at 633 nm, from ε∞ in a finite field, with that spectrum's dispersion.", "check_against_measurements": {"summary": "Against measurements on dense films and bulk glasses of oxides and oxynitrides, this method's mean error, and its root-mean-square error in a change, were: density 1% low and 5% (45 cases); Young's modulus 18% low and 21% (29 cases); index 1% high and 3% (34 cases); dielectric constant κ 3% low and 37% (76 cases); Tauc gap 13% low and 23% (31 cases, and 1 with no value). Over amorphous materials of all sorts, they were 1% high and 2% for 50 bond lengths, and 1% high and 13% for 53 coordination numbers. No formation energy or thermal conductivity was compared.", "properties": {"density": {"bar": "met", "least_change_taken_as_resolved": "12%"}, "Young's modulus": {"bar": "missed, with an error in a change of 21% (23% among films), against a bar of 11% and 64% for predicting no change", "least_change_taken_as_resolved": "26%"}, "refractive index": {"bar": "missed, with an error in a change of 4.1% among films, against a bar of 3.5% and 19% for predicting no change", "least_change_taken_as_resolved": "7%"}, "dielectric constant κ": {"bar": "missed, with an error in a change of 37% (45% among films), against a bar of 15% and 90% for predicting no change", "least_change_taken_as_resolved": "57%"}, "Tauc gap": {"bar": "missed, with an error in a change of 23%, against a bar of 9% and 39% for predicting no change", "least_change_taken_as_resolved": "26%"}, "mean bond length": {"bar": "missed, with an error in a change of 2.7% among films, against a bar of 2% and 22% for predicting no change", "least_change_taken_as_resolved": "4%"}, "mean coordination number": {"bar": "missed, with an error in a change of 13% (15% among films), against a bar of 10% and 69% for predicting no change", "least_change_taken_as_resolved": "17%"}}}, "atoms_in_the_cell": {"Al": 25, "B": 9, "O": 61, "Si": 5}, "density_g_per_cm3": 2.76, "youngs_modulus_gpa": 111.376, "mean_coordination": 4.154, "mean_bond_length_angstrom": 1.709, "formation_energy_ev_per_atom": -3.017, "bulk_modulus_gpa": 71.804, "shear_modulus_gpa": 44.856, "failures": [], "structure_from_the_learned_potential": {"cubic_cell_side_angstrom": 10.444, "positions_angstrom": {"Al": [[6.157, 1.801, 0.807], [4.109, 0.666, 5.819], [3.043, 5.228, 1.178], [8.104, 9.083, 2.958], [4.201, 5.097, 8.754], [4.533, 2.109, 9.059], [2.397, 3.168, 4.706], [1.019, 6.668, 7.683], [0.268, 6.83, 2.174], [4.85, 8.151, 6.465], [0.166, 1.009, 9.298], [6.3, 2.031, 6.687], [9.849, 4.143, 8.122], [7.99, 10.032, 0.01], [3.751, 7.864, 9.536], [1.275, 9.056, 9.071], [3.286, 9.482, 2.967], [6.993, 4.271, 10.21], [7.634, 9.775, 5.598], [9.222, 6.841, 4.845], [6.524, 8.128, 9.024], [2.044, 6.414, 4.148], [1.045, 0.709, 6.349], [5.768, 0.91, 3.682], [1.717, 3.34, 9.484]], "B": [[10.404, 9.393, 1.145], [5.423, 8.305, 1.398], [7.981, 0.019, 8.017], [8.278, 4.403, 3.994], [6.938, 4.427, 7.969], [4.369, 3.109, 2.496], [8.69, 3.542, 1.686], [3.731, 5.656, 5.912], [0.347, 4.382, 1.029]], "O": [[8.89, 7.336, 2.283], [7.625, 7.195, 8.011], [10.066, 1.575, 5.998], [4.343, 1.153, 0.092], [3.432, 3.496, 9.068], [4.26, 0.015, 4.044], [1.036, 0.087, 8.021], [3.424, 9.358, 6.315], [4.313, 8.469, 2.061], [5.47, 2.183, 2.419], [10.316, 7.92, 8.638], [3.432, 2.846, 3.39], [0.943, 9.669, 5.473], [2.536, 1.664, 5.809], [8.526, 8.479, 4.6], [8.701, 9.402, 7.147], [0.723, 3.316, 4.348], [2.533, 8.239, 4.017], [5.978, 5.05, 8.786], [1.862, 1.541, 10.076], [4.785, 1.393, 7.499], [6.807, 0.257, 1.061], [1.814, 7.132, 6.066], [8.475, 3.138, 4.537], [7.672, 3.027, 0.928], [4.36, 4.132, 1.6], [5.364, 8.148, 0.035], [9.988, 3.295, 1.282], [8.147, 4.341, 8.72], [6.64, 3.711, 6.908], [8.1, 5.54, 4.667], [2.169, 6.13, 2.383], [7.286, 0.011, 3.858], [0.139, 2.734, 8.883], [7.169, 5.767, 0.643], [2.545, 0.184, 1.888], [7.972, 8.187, 10.36], [6.944, 9.859, 8.833], [9.868, 4.161, 6.442], [4.43, 6.739, 5.504], [4.942, 7.768, 8.181], [0.731, 8.424, 1.629], [0.855, 5.103, 8.512], [1.676, 4.118, 0.644], [8.851, 0.563, 9.12], [10.327, 5.623, 0.979], [8.392, 4.448, 2.631], [0.344, 9.964, 10.382], [2.896, 9.487, 9.94], [9.165, 9.843, 1.606], [0.274, 6.551, 3.943], [5.5, 1.748, 5.19], [2.244, 7.648, 8.565], [3.654, 6.08, 10.146], [6.044, 9.244, 5.989], [3.637, 5.207, 7.158], [7.562, 0.854, 6.909], [6.017, 2.762, 9.747], [6.66, 8.083, 2.06], [2.9, 4.989, 4.944], [9.767, 6.913, 6.549]], "Si": [[2.134, 8.649, 5.556], [7.76, 7.129, 1.153], [9.905, 3.019, 5.326], [9.02, 7.858, 7.641], [2.883, 0.46, 0.365]]}}, "structure_relaxed_by_dft": {"cubic_cell_side_angstrom": 10.434, "positions_angstrom": {"Al": [[6.15, 1.802, 0.804], [4.098, 0.678, 5.809], [3.04, 5.227, 1.176], [8.102, 9.072, 2.957], [4.189, 5.092, 8.75], [4.522, 2.098, 9.047], [2.38, 3.169, 4.692], [1.025, 6.66, 7.675], [0.28, 6.823, 2.177], [4.866, 8.143, 6.448], [0.17, 1.014, 9.293], [6.291, 2.036, 6.677], [9.835, 4.14, 8.112], [7.981, 10.02, 0.013], [3.749, 7.863, 9.526], [1.278, 9.049, 9.059], [3.271, 9.472, 2.965], [6.982, 4.264, 10.193], [7.651, 9.774, 5.588], [9.216, 6.835, 4.847], [6.515, 8.118, 9.021], [2.041, 6.402, 4.147], [1.039, 0.711, 6.342], [5.762, 0.902, 3.677], [1.711, 3.355, 9.46]], "B": [[10.401, 9.39, 1.152], [5.423, 8.295, 1.4], [7.977, 0.023, 8.012], [8.251, 4.404, 4.005], [6.925, 4.438, 7.95], [4.363, 3.108, 2.492], [8.677, 3.535, 1.69], [3.73, 5.651, 5.907], [0.347, 4.382, 1.026]], "O": [[8.891, 7.331, 2.284], [7.616, 7.184, 8.01], [10.044, 1.563, 5.99], [4.342, 1.151, 0.097], [3.428, 3.488, 9.052], [4.248, 0.016, 4.043], [1.036, 0.088, 8.011], [3.438, 9.347, 6.306], [4.311, 8.473, 2.059], [5.46, 2.175, 2.417], [10.31, 7.91, 8.642], [3.419, 2.853, 3.384], [0.959, 9.668, 5.456], [2.524, 1.67, 5.804], [8.542, 8.48, 4.599], [8.707, 9.395, 7.142], [0.705, 3.309, 4.333], [2.538, 8.222, 4.012], [5.965, 5.051, 8.781], [1.858, 1.547, 10.066], [4.776, 1.382, 7.487], [6.79, 0.251, 1.06], [1.814, 7.124, 6.062], [8.441, 3.13, 4.547], [7.657, 3.022, 0.926], [4.36, 4.132, 1.589], [5.363, 8.129, 0.034], [9.979, 3.293, 1.281], [8.14, 4.344, 8.708], [6.627, 3.713, 6.895], [8.076, 5.549, 4.673], [2.159, 6.124, 2.379], [7.285, 0.012, 3.854], [0.137, 2.733, 8.868], [7.164, 5.754, 0.645], [2.533, 0.189, 1.894], [7.969, 8.175, 10.349], [6.94, 9.845, 8.828], [9.853, 4.154, 6.432], [4.441, 6.729, 5.495], [4.94, 7.772, 8.169], [0.738, 8.425, 1.653], [0.866, 5.086, 8.5], [1.678, 4.124, 0.634], [8.849, 0.565, 9.123], [10.311, 5.626, 0.977], [8.38, 4.432, 2.643], [0.353, 9.956, 10.374], [2.897, 9.478, 9.935], [9.153, 9.836, 1.603], [0.271, 6.532, 3.945], [5.5, 1.74, 5.181], [2.248, 7.643, 8.552], [3.64, 6.082, 10.136], [6.071, 9.218, 5.976], [3.629, 5.211, 7.158], [7.555, 0.859, 6.907], [6.009, 2.755, 9.728], [6.661, 8.072, 2.063], [2.888, 4.978, 4.944], [9.766, 6.902, 6.552]], "Si": [[2.144, 8.638, 5.55], [7.763, 7.115, 1.154], [9.883, 3.008, 5.317], [9.015, 7.848, 7.643], [2.876, 0.465, 0.369]]}}, "run_times": ["melt and quench on the learned potential PET-MAD-S 1.6 (with VASP's single points, to correct its pressure), 6 runs (100 atoms): 5,108 to 8,740 s each on 4 vCPUs (AMD EPYC).", "r²SCAN+rVV10 relaxation in VASP, 6 runs (100 atoms): 196 to 379 s each on 16 vCPUs (AMD EPYC, Intel Xeon).", "r²SCAN response to a field in VASP, 4 runs (100 atoms): 389 to 1,151 s each on 16 vCPUs (AMD EPYC, Intel Xeon).", "r²SCAN response to a field in VASP (again, by damped steps, as the Born charges had missed their sum rule) (100 atoms): 684 s on 16 vCPUs (Intel Xeon).", "r²SCAN+rVV10 force constants in VASP, 4 runs (100 atoms): 245 to 569 s each on 16 vCPUs (AMD EPYC, Intel Xeon).", "r²SCAN+rVV10 elastic constants in VASP, 6 runs (100 atoms): 462 to 749 s each on 16 vCPUs (AMD EPYC, Intel Xeon).", "HSE06 levels in VASP, 4 runs (100 atoms): 75 to 111 s each on 16 vCPUs (Intel Xeon).", "r²SCAN optical spectrum in VASP, 4 runs (100 atoms): 291 to 443 s each on 16 vCPUs (Intel Xeon)."]}